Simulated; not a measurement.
{"formula": "Ac3NiAl2O9", "space_group": "P-3m1", "property": "magnetic ground state among collinear orders", "method": {"name": "r²SCAN+U (U = 2.4 eV on Ni)", "program": "dft", "known_error": "On oxides and halides with a U in our tests, it told rightly whether a magnet has a net moment or is an antiferromagnet in 158 of 184, missed measured ordered moments by 0.3 μB on average, and gave an order to 10 of 11 that really have none."}, "notes": ["The moments are spins alone, and a site's is that within a sphere whose radius is about 0.4 of its atom's shortest bond.", "A label such as O2 counts that element's sites, in the structure's order.", "The values with spin–orbit coupling rest on a further run, with no atom moved and the spins started along c. All the others leave it out.", "The polarisation is averaged over about 0.1 eV."], "caution": "Some of these results are doubtful; see the notes after them.", "values": {"magnetic_order": "ferromagnetic", "kind_of_order_is_decided_in_this_method": false, "net_moment_μB_per_formula_unit": 1.0, "magnetisation_T": 0.066, "site_moments_μB": {"Ni": 1.29, "O2": -0.05}, "spin_polarisation_at_fermi_level_percent": 100, "whole_band_gap_of_the_insulating_spin_eV": 3.49, "with_spin_orbit": {"sizes_of_spin_moments_μB": {"Ni": 1.28}, "net_spin_moment_μB_per_formula_unit": 1.0}, "without_it_on_the_same_k_points": {"sizes_of_spin_moments_μB": {"Ni": 1.28}, "net_spin_moment_μB_per_formula_unit": 1.0}, "list_of_orders": [{"order": "parallel spins", "energy_meV_per_magnetic_atom": 0}, {"order": "spins opposed in none of the Ni–Ni pairs at 5.48 Å and all at 6.74 Å", "energy_meV_per_magnetic_atom": 2.3}, {"order": "spins opposed in 1/3 of the Ni–Ni pairs at 5.48 Å and all at 6.74 Å", "energy_meV_per_magnetic_atom": 43}, {"order": "spins opposed in 2/3 of the Ni–Ni pairs at 5.48 Å and all at 6.74 Å", "energy_meV_per_magnetic_atom": 81}]}, "structure": {"cell": {"a": 5.482, "c": 6.744}, "sites": [["Ni", "1a", 0, 0, 0], ["Al", "2d", "1/3", "2/3", 0.3417], ["Ac", "1b", 0, 0, 0.5], ["Ac", "2d", "1/3", "2/3", 0.8398], ["O", "3f", 0.5, 0, 0.5], ["O", "6i", 0.1706, 0.8294, 0.1707]], "relaxed_in": "r²SCAN+U (U = 2.4 eV on Ni)", "starting_structure": "a calculated one from the Alexandria database"}, "ground_state": {"method": "r²SCAN+U", "program": "dft", "energy_above_hull_meV_per_atom": 30}, "notes_on_the_results": {"notes": ["By their coarse meshes of k-points, the list's energies can be several meV off.", "The magnetic order is undecided, since the lowest states are too close to rank with confidence. One of them has opposed spins and no net moment, and the values are for another.", "This is the lowest state found from six collinear starts. The list's distances and energies, per Ni, are from rougher runs with fewer k-points, on the structure relaxed from parallel spins. With the full k-points, and relaxed only where that promised a gain, the best other state lies 4.0 meV per Ni higher. The list leaves out further states, from +86 up.", "The electrons with a U may settle in several states, and this is the lowest that a search found in this cell.", "The ground state's Fermi level lies about 0.3 eV below a gap of about 2.5 eV, with 1 hole between them for every 15 atoms. It is a half-metal, with its gap in the minority spin.", "The crystal comes out as a metal with its U, which suits insulators: a U favours moments, and an order of charges or orbitals that would open a gap can be missed."]}}